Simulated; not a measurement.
{"formula": "Pd9In2Te", "space_group": "P4/mmm", "property": "relaxed structure and formation energy", "method": {"name": "r²SCAN", "program": "dft", "known_error": "On alloys and other crystals with few anions or none in our tests, it missed measured formation enthalpies by 0.05 eV per atom and volumes by 1.5% on average. Its competing phases and elements may have used any of our builds. Put on one zero, their energies agreed within 0.13 meV per atom in nine of ten, but about one magnetic run in fifty ended in another state."}, "notes": ["A learned potential took the relaxation's first steps, and DFT finished it. No distortion of lower symmetry was looked for, except any that an order of spins or orbitals brings, so the crystal may be unstable against one.", "The values with spin–orbit coupling rest on a further run, with no atom moved. All the others leave it out.", "The hull is built from a list of measured and predicted phases of these elements, in the same method. Most of those were relaxed by a learned potential and then loosely by DFT, which in a few left the potential's cell as it was.", "In our tests the cohesive energies of 22 transition metals missed by 0.4 eV per atom on average, and a compound carries its elements' errors in proportion.", "The states at the Fermi level are averaged over about 0.1 eV.", "A label such as Pd1 counts that element's sites, in the structure's order.", "Our list of phases has no other structure of this formula, so none was compared."], "values": {"formation_energy_eV_per_atom": -0.395, "energy_above_hull_meV_per_atom": 39, "cohesive_energy_eV_per_atom": 4.06, "band_gap_eV": 0.0, "states_at_fermi_level_per_eV_per_atom": 0.48, "unenhanced_sommerfeld_coefficient_mJ_per_K2_per_mol_of_atoms": 1.14, "density_g_per_cm3": 11.25, "volume_Å3_per_atom": 16.18, "magnetic_order": "none", "formation_energy_with_spin_orbit_eV_per_atom": -0.391, "band_gap_with_spin_orbit_eV": 0.0, "states_at_fermi_level_with_spin_orbit_per_eV_per_atom": 0.47, "dimensions_of_bonding": 3, "is_polar": false, "nearest_neighbours_Å": {"Pd–In": 2.81, "Pd–Pd": 2.82, "Pd–Te": 2.83}, "neighbours": {"Pd1": "4 Te at 2.83 Å and 8 Pd at 2.85 Å", "Pd2": "4 In at 2.81 Å and 8 Pd (4 at 2.83 and 4 at 2.85 Å) [cuboctahedron]", "Pd3": "8 Pd (4 at 2.82 and 4 at 2.85 Å) and 4 In at 2.83 Å [cuboctahedron]", "Pd4": "8 Pd (2 at 2.82, 4 at 2.83 and 2 at 2.85 Å), 2 Te at 2.85 Å and 2 In at 2.87 Å", "In": "12 Pd (4 at 2.81, 4 at 2.83 and 4 at 2.87 Å) [cuboctahedron]", "Te": "12 Pd (4 at 2.83 and 8 at 2.85 Å) [TePd₁₂ cuboctahedron]"}, "shortest_distances_of_other_pairs_Å": {"In–In": 3.93}, "lowest_mixture_of_other_formulas": [{"formula": "Pd8In2Te", "space_group": "P4/mmm", "share_of_atoms": 0.733, "formation_energy_eV_per_atom": -0.47, "structure_is_by_analogy": true}, {"formula": "Pd4In", "space_group": "I4/m", "share_of_atoms": 0.167, "formation_energy_eV_per_atom": -0.414, "structure_is_from": "our own calculations"}, {"formula": "Pd5Te", "space_group": "C2/m", "share_of_atoms": 0.1, "formation_energy_eV_per_atom": -0.208, "structure_is_by_analogy": true}], "energy_above_that_mixture_meV_per_atom": 39}, "structure": {"cell": {"a": 4.004, "c": 12.109}, "sites": [["Pd", "1a", 0, 0, 0], ["Pd", "2e", 0, 0.5, 0.5], ["Pd", "2g", 0, 0, 0.3325], ["Pd", "4i", 0, 0.5, 0.168], ["In", "2h", 0.5, 0.5, 0.3376], ["Te", "1c", 0.5, 0.5, 0]], "relaxed_in": "r²SCAN", "before_relaxation": {"source": "a calculated one from the Alexandria database", "space_group": "P4/mmm", "cell": {"a": 4.051, "c": 12.164}, "sites": [["Pd", "1a", 0, 0, 0], ["Pd", "2e", 0, 0.5, 0.5], ["Pd", "2g", 0, 0, 0.3321], ["Pd", "4i", 0, 0.5, 0.1673], ["In", "2h", 0.5, 0.5, 0.3375], ["Te", "1c", 0.5, 0.5, 0]]}}, "notes_on_the_results": {"notes": ["Through its 4 Te, Pd1 shares edges with 12 Pd, and corners with 20 Pd (Pd–Te–Pd 120 to 180°). Through its 2 Te, Pd4 shares edges with 3 Pd, and corners with 16 Pd (Pd–Te–Pd 59 to 180°). That count leaves out In.", "The formation energy is relative to fcc Pd (ferromagnetic in r²SCAN, unlike the real metal; the moments lower that metal by about 10 meV per Pd atom), tetragonal In and trigonal Te.", "The relaxed crystal is itself among the listed phases, one from Alexandria.", "No lower state came from starting with parallel spins."]}, "run_times": {"relaxation_and_ground_state": ["The learned potential PET-MAD, first guess at the structure, which DFT may not use (12 atoms): 11 s on 4 vCPUs (Intel Xeon).", "r²SCAN single point, 5 runs (12 atoms): from 11 s (243 k-points, light settings) to 21 s (243 k-points, spin-polarised, light settings) on 4 vCPUs (AMD EPYC), summing to 87 s.", "r²SCAN relaxation (12 atoms, 243 k-points, 5 steps): 10 s on 16 vCPUs (AMD EPYC).", "r²SCAN single point with band energies (12 atoms, 256 k-points, bands at 115 k-points): 14 s on 16 vCPUs (AMD EPYC).", "r²SCAN single point with density of states (12 atoms, 147 k-points, 1,176-point k-mesh for the density of states): 12 s on 16 vCPUs (AMD EPYC).", "r²SCAN+SOC single point with density of states (12 atoms, 147 k-points, 1,176-point k-mesh for the density of states): 36 s on 16 vCPUs (AMD EPYC).", "Together these used 26 vCPU-minutes."]}}